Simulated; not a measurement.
{"formula": "LiMgPO4", "space_group": "Pnma", "property": "the electronic and static permittivities, Born charges and optical vibrations at Γ", "method": {"name": "the dielectric response, starting from the crystal as relaxed in r²SCANh", "program": "our DFT code", "run_in": "r²SCANh", "as_run": ["Our DFT code calculated the response to a field and the vibrations at Γ by perturbation theory in r²SCANh, for the relaxed crystal. The force constants come from a coarser k-mesh than usual, and are corrected by the change that r²SCAN shows between the two."], "by_quantity": ["birefringence: r²SCANh, of the electrons alone, at long wavelengths; in size", "refractive index: r²SCANh, of the electrons alone, at long wavelengths"], "in_general": "Perturbation theory gives the electronic permittivity and, except in most magnets, the Born charges. Where it can't take the ground state's functional, another stands in. Harmonic vibrations give the ions' part. Against measurements, r²SCAN's electronic permittivity was typically 5% off (HSE06's 2%), at worst 31% high or 66% low, and the top frequency 3%. Across 120 crystals, r²SCAN's static permittivity was typically 4% off below 20, and 21% above. Our DFT code gives the electrons' response and force constants. A repeat uses VASP. Our own scripts take slopes where runs give only forces or Berry phases, impose symmetry and sum rules, find the modes, and apply Gonze and Lee's formulas."}, "notes": ["Our DFT code calculated the response to a field and the vibrations at Γ by perturbation theory in r²SCANh, for the relaxed crystal. The force constants come from a coarser k-mesh than usual, and are corrected by the change that r²SCAN shows between the two."], "structure": {"cell": {"a": 10.094, "b": 5.876, "c": 4.667}, "sites": [["Li", "4a", 0, 0, 0], ["Mg", "4c", 0.2226, 0.25, 0.4821], ["P", "4c", 0.4057, 0.25, 0.9166], ["O", "4c", 0.0477, 0.25, 0.7009], ["O", "4c", 0.3996, 0.25, 0.2419], ["O", "8d", 0.1657, 0.5433, 0.2794]], "relaxed_in": "r²SCANh", "starting_structure": "a measured one from the Crystallography Open Database"}, "values": {"electronic_permittivity": 2.54, "static_permittivity": 7.0, "refractive_index": 1.592, "birefringence": 0.018, "lowest_optical_vibration_at_Γ_in_cm⁻¹": 123, "highest_vibration_at_Γ_without_the_longitudinal_shift_in_cm⁻¹": 1170, "highest_vibration_at_Γ_with_the_longitudinal_shift_in_cm⁻¹": 1209}, "notes_on_the_results": {"notes": ["Electronic permittivity ε∞, with the ions held: 2.52 along a, 2.52 along b and 2.57 along c, with a mean of 2.54. Well below the gap and above the vibrations, the mean gives a refractive index of 1.592, and the birefringence is 0.018.", "Born charges in e, as means over directions: Li +1.08 (principal values +0.79, +1.15 and +1.30), Mg +2.15, P +3.25, O1 −1.60 (principal values −2.16, −1.33 and −1.30), O2 −1.61 (principal values −2.35, −1.25 and −1.23), O3 −1.63 (principal values −2.22, −1.47 and −1.22).", "Static permittivity, with the ions free and the cell held: 6.91 along a, 7.12 along b and 7.10 along c, with a mean of 7.04. Of the 4.51 that the ions add to the mean, 0.47 comes from the vibration at 207 cm⁻¹ (kinetic energy 90% Li), 0.40 from that at 400 cm⁻¹ (55% Mg, 26% O and 19% Li) and 0.39 from that at 271 cm⁻¹ (64% Li and 27% O). The polar vibrations' mean frequency, weighted by what each adds and taken over inverse squares, is 319 cm⁻¹.", "Optical vibrations at Γ, without the longitudinal shift, run from 123 to 1170 cm⁻¹, and number 81. The lowest one's kinetic energy is 49% O, 28% P and 13% Li, and the highest one's 56% O and 42% P. With the field that a long polar wave brings, the highest frequency in any direction is 1209 cm⁻¹."]}, "run_times": {"this_calculation": ["Our DFT code, r²SCANh DFPT Γ-point phonons with their ground state (28 atoms, 18 k-points): 33 min on 16 vCPUs (Intel Xeon).", "Our DFT code, r²SCAN DFPT Γ-point phonons with their ground state, 2 runs (28 atoms): 21 s (18 k-points) and 67 s (36 k-points) on 16 vCPUs.", "Our DFT code, r²SCANh single point (28 atoms, 12 k-points): 13 s on 16 vCPUs (AMD EPYC).", "Our DFT code, r²SCANh DFPT permittivity and Born charges with their ground state (28 atoms, 12 k-points): 4.2 min on 16 vCPUs (Intel Xeon).", "Together these used 10 vCPU-hours."]}}